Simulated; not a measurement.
{"formula": "ZnFeGeO4", "space_group": "P4_122", "property": "magnetic ground state among collinear orders", "method": {"name": "r²SCAN+U (U = 2.5 eV on Fe)", "program": "dft", "known_error": "On oxides and halides with a U in our tests, it told rightly whether a magnet has a net moment or is an antiferromagnet in 158 of 184, missed measured ordered moments by 0.3 μB on average, and gave an order to 10 of 11 that really have none. Its competing phases and elements may have used any of our builds. Put on one zero, their energies agreed within 0.13 meV per atom in nine of ten, but about one magnetic run in fifty ended in another state."}, "notes": ["The moments are spins alone, and a site's is that within a sphere whose radius is about 0.4 of its atom's shortest bond.", "In our tests on oxides, the gap in r²SCAN with a U missed measured ones by 0.5 eV on average, and was about as often too wide as too narrow."], "caution": "Some of these results are doubtful; see the notes after them.", "values": {"magnetic_order": "antiferromagnetic", "kind_of_order_is_decided_in_this_method": true, "net_moment_μB_per_formula_unit": 0.0, "site_moments_μB": {"Fe": [3.48, -3.48]}, "list_of_orders": [{"order": "the ground state's order (spins opposed in all of the Fe–Fe pairs at 2.96 Å, 1/4 at 5.14 Å and all at 5.93 Å)", "energy_meV_per_magnetic_atom": -6.2}, {"order": "spins opposed in half of the Fe–Fe pairs at 2.96 Å, half at 5.14 Å and all at 5.93 Å", "energy_meV_per_magnetic_atom": -4.3}, {"order": "spins opposed in all of the Fe–Fe pairs at 2.96 Å, half at 5.14 Å and none at 5.93 Å", "energy_meV_per_magnetic_atom": -2.9}, {"order": "spins opposed in none of the Fe–Fe pairs at 2.96 Å, 3/4 at 5.14 Å and all at 5.93 Å", "energy_meV_per_magnetic_atom": -2.3}, {"order": "parallel spins", "energy_meV_per_magnetic_atom": 0}]}, "structure": {"cell": {"a": 5.929, "c": 8.381}, "sites": [["Zn", "4a", 0, 0.2515, 0], ["Fe", "4b", 0.5, 0.2509, 0], ["Ge", "4c", 0.2467, 0.2467, 0.375], ["O", "8d", 0.0024, 0.2481, 0.2511], ["O", "8d", 0.2483, 0.4924, 0.4966]], "relaxed_in": "r²SCAN+U (U = 2.5 eV on Fe)", "starting_structure": "a calculated one from the Open Quantum Materials Database"}, "ground_state": {"method": "r²SCAN+U", "program": "dft", "energy_above_hull_meV_per_atom": 22}, "notes_on_the_results": {"notes": ["By their coarse meshes of k-points, the list's energies can be several meV off.", "Spins are opposed in all of the Fe–Fe pairs at 2.96 Å.", "This is the lowest state found from eight collinear starts. The list's distances and energies, per Fe, are from rougher runs with fewer k-points, on the structure relaxed from parallel spins. With the full k-points, and relaxed only where that promised a gain, this state lies 6.2 meV per Fe below parallel spins. Relaxing this order promised next to no gain, so its structure is the one to which the parallel start relaxed. The list leaves out further states, from −1.1 up.", "The electrons with a U may settle in several states, and this is the lowest that a search found in this cell."]}}